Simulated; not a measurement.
{"formula": "PtBi4", "space_group": "I4_1/a", "property": "Bader charges", "method": {"name": "r²SCAN+rVV10, with Bader's analysis of the density", "program": "our DFT code", "known_error": "In our tests on over 100 crystals, our DFT code's and VASP's mean charges of an element differed by 0.01 e in the median, and by about 0.3 e at most, in perchlorates, where our DFT code's match a calculation with all the electrons."}, "notes": ["A Bader charge is not an oxidation state: in a salt it's usually smaller, and in an alloy it also counts how the atoms share the space.", "Our own script averages the atoms' charges, and gives any maximum of the density on a bond between two like atoms of a non-metal or metalloid to those atoms.", "Electrons between the atoms, as in an electride, count as an atom's unless the density has a maximum there.", "The values leave out spin–orbit coupling."], "values": {"mean_charges_e": {"Pt": -0.96, "Bi": 0.24}, "mean_basin_volumes_Å3": {"Pt": 23.5, "Bi": 30.0}}, "structure": {"origin_choice": 2, "cell": {"a": 6.554, "c": 13.37}, "sites": [["Pt", "4a", 0, 0.25, 0.125], ["Bi", "16f", 0.1895, -0.0005, 0.2794]], "relaxed_in": "r²SCAN+rVV10", "starting_structure": "a calculated one from the Alexandria database"}, "ground_state": {"method": "r²SCAN+rVV10", "program": "our DFT code", "energy_above_hull_meV_per_atom": 116, "magnetic_order": "none"}, "notes_on_the_results": {"notes": ["The remaining notes are on the crystal's structure and ground state.", "Spin–orbit coupling takes the ground state's density of states at the Fermi level from 0.46 to 0.32 per eV per atom."]}, "run_times": {"this_property": ["Our DFT code, r²SCAN+rVV10 single point with Bader charges (10 atoms, 432 k-points): 9 s on 16 vCPUs (AMD EPYC)."]}}